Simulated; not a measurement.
{"material": "amorphous HfSiO₄", "defect": "interstitial Cl", "method": "These results are calculated by density functional theory, in the hybrid HSE06 unless a key names another functional. The film is modelled by 6 periodic cells, with no surface, which were chosen from 8 for a low energy, a wide gap and few dangling bonds. First the learned potential PET-MAD-S 1.6 quenched them from the melt at about 70 K/ps, with springs to keep hot anions from pairing. r²SCAN then aged each by keeping whichever of over 100 local disturbances lowered it, and r²SCAN+rVV10 relaxed it to zero stress. Plain r²SCAN then relaxed its atoms once more. Each site is a random hollow of a cell. The film only relaxes about the defect, and isn't melted or annealed with it, so an impurity that was there during growth may be bonded otherwise. The search can move the defect by a bond or more, and to another place at each charge. Our plane-wave PAW DFT code relaxed each charge at fixed volume and spin, first in r²SCAN (500 eV) from distorted starts and from the neighbouring charges' structures, and then in HSE06 (450 eV) from the best of those, at Γ. Spin–orbit coupling and zero-point motion are left out. Charged cells have Kumagai and Oba's correction, and vertical levels that of Gake et al., both in our own code, with the film's dielectric constants from perturbation theory in r²SCAN, at Γ in one to three of its cells.", "known_error": "In our tests, mostly on vacancies, H and main-group guests in oxides and nitrides, a site's thermodynamic level in HSE06 moved by 0.05 eV in VASP at the same structures (root mean square), by 0.2 in a cell four times as large, and by 0.2 with 60% more starts, which moved a mean of six sites by 0.1. Most hardly moved, and a few by 1 eV or more. Those starts moved HSE06's vertical levels by 0.4 eV, and formation energies in both HSE06 and r²SCAN by 0.2, apart from two sites in Si₃N₄. Where we compared them, HSE06's gaps of such cells lay from about 1.5 eV under measured ones (SiO₂ and AlN) to about 1 over (Nb₂O₅), so whether a level near an edge is in a real film's gap isn't settled.", "check_against_measurements": "In HSE06, eleven vertical levels in amorphous oxides were 0.9 eV from measured absorption, photoemission and detrapping energies (root mean square), which misses our bar of 0.6, though an absorption also has the attraction that these leave out. The error in a change was 1.2 eV, against 2.1 for predicting none. HSE06's thermodynamic levels in two silicate glasses failed against redox potentials in melts: under 80% of pairs were in order, and changes were worse than predicting none. A melt compensates each charge and these cells don't, and the errors follow the defect's charge, by about 1 eV for each unit.", "definitions": "A level is the Fermi level at which two relaxed charges are equal in energy, whatever barrier lies between them. A vertical level keeps the atoms of its first charge, and has no attraction between electron and hole. Each method's edges are its own highest filled and lowest empty levels of the same cell with nothing added. They can be tail states, and they and the film's own traps can lie on the miscoordinated atoms that a fast quench leaves. U is the level at which a charge gains an electron less that at which it loses one. It is given only at sites where every carrier is on or beside the defect, so its mean needn't be the difference of the mean levels. A carrier counts as spread if under about half of it lies in a sphere of 15 atoms' volume. So small a cell can't hold a shallow, hydrogen-like state. A state with no unpaired electron is spin-restricted. Each method has its own state of each charge, which is the lowest that it found, except that one with a spread carrier has to be 0.7 eV lower to count, and one with a carrier trapped elsewhere 0.5 eV. Charges that weren't tried can be lower, as the film itself can trap further carriers. A bond is any contact within 0.45 Å of the covalent radii's sum that no third atom bridges at over 80°. Formation energies have the Fermi level at the method's own valence edge, and exchange atoms with Cl₂ molecules. They leave out what the glass itself gained, where undoing the defect shows a gain. An atom's spin or share is that in its Voronoi cell.", "charges_tried": ["+1", "0", "−1"], "site": "2 of 6", "place_angstrom": [1.39, 3.42, 3.84], "the_host_cells_atoms_by_number_of_bonds_in_r2scan": {"Hf": {"5": 3, "6": 8, "7": 5, "8": 2}, "O": {"2": 35, "3": 32, "4": 5}, "Si": {"4": 18}}, "structure_before_relaxing_made_from_the_r2scan_host": {"lattice_angstrom": [[11.216, -0.168, -0.146], [-0.168, 11.274, -0.493], [-0.139, -0.49, 11.715]], "positions_angstrom": {"Hf1": [1.93, 1.25, 8.39], "Hf2": [2.91, 9.06, 1.54], "Hf3": [10.09, 8.39, 4.92], "Hf4": [0.16, 4.84, 1.02], "Hf5": [9.53, 5.81, 10.0], "Hf6": [2.87, 10.13, 9.76], "Hf7": [6.29, 4.38, 2.33], "Hf8": [3.73, 6.86, 9.02], "Hf9": [10.75, 9.46, 1.72], "Hf10": [5.75, 0.67, 1.84], "Hf11": [1.45, 8.65, 7.02], "Hf12": [9.83, 2.53, 3.53], "Hf13": [9.43, 9.12, 8.58], "Hf14": [6.83, 5.53, 8.17], "Hf15": [1.08, 7.36, 10.75], "Hf16": [6.08, 7.21, 0.32], "Hf17": [0.97, 0.13, 5.03], "Hf18": [6.47, 8.53, 9.3], "O19": [9.74, 5.62, 2.14], "O20": [7.27, 0.01, 6.18], "O21": [1.06, 9.47, 5.3], "O22": [1.35, 10.7, 2.19], "O23": [5.61, 6.73, 10.04], "O24": [9.31, 8.12, 2.23], "O25": [11.22, 6.27, -0.28], "O26": [7.49, 9.39, 7.6], "O27": [4.58, 8.04, 1.12], "O28": [2.6, 1.83, 1.89], "O29": [9.45, 2.21, 8.17], "O30": [4.78, 4.81, 3.42], "O31": [7.71, 4.03, 3.76], "O32": [6.89, 4.81, 6.34], "O33": [3.09, 2.79, 7.92], "O34": [0.94, 1.02, 6.74], "O35": [7.64, 3.45, 0.33], "O36": [2.51, 5.75, 4.5], "O37": [10.19, -0.3, 8.95], "O38": [7.93, 9.89, 9.94], "O39": [8.47, 1.25, 4.09], "O40": [7.17, 4.47, 9.86], "O41": [9.7, 3.88, 11.03], "O42": [3.83, 0.64, 9.33], "O43": [7.16, 6.43, 2.04], "O44": [5.62, 9.14, 5.75], "O45": [0.48, 1.97, 9.48], "O46": [6.55, 2.37, 5.43], "O47": [9.89, 2.95, 1.48], "O48": [4.76, 4.96, 8.35], "O49": [11.25, 4.01, 7.08], "O50": [0.69, 6.78, 6.68], "O51": [2.0, 0.77, -0.49], "O52": [8.05, 7.11, 8.97], "O53": [5.71, 2.35, 10.27], "O54": [11.26, 1.35, 3.76], "O55": [1.95, -0.84, 8.53], "O56": [7.51, 0.28, 1.08], "O57": [3.42, 7.96, 6.87], "O58": [9.55, 10.2, 0.39], "O59": [0.28, 7.05, 3.86], "O60": [8.51, 6.8, -0.02], "O61": [8.97, 4.82, 8.13], "O62": [2.76, 0.8, 4.42], "O63": [4.92, 6.66, 5.15], "O64": [4.0, 4.26, 5.93], "O65": [10.4, 7.92, 9.88], "O66": [4.52, 8.95, 9.31], "O67": [2.79, 6.28, 10.58], "O68": [2.41, 8.95, 11.32], "O69": [0.91, 8.43, 1.08], "O70": [9.02, 3.35, 5.86], "O71": [3.8, 10.9, 1.83], "O72": [0.2, 5.91, 9.16], "O73": [5.77, 7.29, 7.58], "O74": [6.1, 0.27, 3.76], "O75": [1.98, 8.13, 9.0], "O76": [10.45, 9.96, 3.64], "O77": [1.57, 5.7, 2.08], "O78": [9.32, 1.36, 10.7], "O79": [4.89, 0.57, -0.14], "O80": [2.42, 5.34, 7.86], "O81": [9.3, 6.49, 4.73], "O82": [10.82, 4.25, 3.93], "O83": [3.54, 2.85, -0.38], "O84": [6.97, 9.04, -0.13], "O85": [8.25, 8.99, 5.14], "O86": [5.72, 2.57, 1.97], "O87": [-0.79, 8.85, 7.06], "O88": [5.74, 5.06, 0.31], "O89": [2.63, 7.98, 3.17], "O90": [1.11, 3.29, 0.37], "Si91": [7.08, 0.92, 4.85], "Si92": [2.23, 2.15, 0.32], "Si93": [10.29, 5.73, 3.76], "Si94": [9.19, 3.06, 0.0], "Si95": [7.47, 3.69, 5.36], "Si96": [4.91, 7.8, 6.26], "Si97": [8.21, -0.95, 0.35], "Si98": [8.7, 6.79, 1.59], "Si99": [3.6, 4.21, 7.48], "Si100": [6.42, 3.61, 10.97], "Si101": [4.05, 5.35, 4.75], "Si102": [7.13, 9.71, 6.02], "Si103": [10.17, 1.27, 9.29], "Si104": [1.81, 6.64, 3.36], "Si105": [4.61, 1.87, -1.09], "Si106": [2.7, 0.56, 2.85], "Si107": [0.77, 5.55, 7.69], "Si108": [9.69, 3.58, 7.34], "Cl109": [1.39, 3.42, 3.84]}}, "gap_in_hse06_ev": 6.01, "gap_in_r2scan_ev": 4.84, "levels": [{"charges": "+1/0", "above_valence_edge_in_hse06_ev": 2.01, "below_conduction_edge_in_hse06_ev": 4.0, "above_valence_edge_in_r2scan_ev": 1.03}, {"charges": "0/−1", "above_valence_edge_in_hse06_ev": 1.54, "below_conduction_edge_in_hse06_ev": 4.47, "above_valence_edge_in_r2scan_ev": 0.8}, {"charges": "+1/−1", "above_valence_edge_in_hse06_ev": 1.78, "below_conduction_edge_in_hse06_ev": 4.23, "above_valence_edge_in_r2scan_ev": 0.91}], "vertical_levels": [{"from_charge": "+1", "to_charge": "0", "above_valence_edge_in_hse06_ev": 5.8, "below_conduction_edge_in_hse06_ev": 0.21}, {"from_charge": "0", "to_charge": "−1", "above_valence_edge_in_hse06_ev": 3.33, "below_conduction_edge_in_hse06_ev": 2.68}, {"from_charge": "−1", "to_charge": "0", "above_valence_edge_in_hse06_ev": 0.1, "below_conduction_edge_in_hse06_ev": 5.91}], "u_by_charge_in_hse06_ev": {"0": -0.47}, "states_in_hse06": [{"charge": "+1", "unpaired_electrons": 0, "carriers": "on or beside the defect", "lowest_of_the_charges_tried_at_fermi_levels": "below 1.78 eV", "formation_energy_in_hse06_ev": -0.78, "formation_energy_in_r2scan_ev": -0.19, "correction_included_in_hse06_ev": 0.32, "bonds_of_the_added_Cl": "O at 1.69 Å", "new_bonds_between_anions": ["O62–Cl109 at 1.69 Å"], "other_minima": [{"uncorrected_energy_over_this_in_hse06_ev": 0.14, "unpaired_electrons": 0}, {"uncorrected_energy_over_this_in_hse06_ev": 1.43, "unpaired_electrons": 2}], "unpaired_electrons_tried_in_either_method": [0, 2], "starts": {"HSE06": 3, "r²SCAN": 29}, "largest_force_ev_per_angstrom": 0.022, "relaxed_positions_of_atoms_that_moved_over_0.15_angstrom": {"Hf3": [9.74, 8.23, 4.87], "O21": [1.6, 9.62, 5.33], "O22": [1.39, 10.65, 2.35], "O24": [9.32, 8.05, 2.41], "O44": [5.44, 9.26, 5.9], "O54": [11.29, 1.2, 3.69], "O57": [3.38, 7.85, 6.98], "O58": [9.54, 10.09, 0.5], "O76": [10.52, 9.79, 3.82], "O81": [9.24, 6.28, 4.73], "O85": [7.94, 8.82, 5.11], "O87": [-0.83, 8.91, 6.86], "Si106": [2.67, 0.53, 2.7], "Cl109": [3.4, 2.32, 4.93]}}, {"charge": "0", "unpaired_electrons": 1, "carriers": "on or beside the defect", "formation_energy_in_hse06_ev": 1.24, "formation_energy_in_r2scan_ev": 0.84, "bonds_of_the_added_Cl": "Hf at 2.50, Hf at 2.58 Å", "atoms_with_most_spin": [{"atom": "O34", "spin": 0.7, "from_the_added_atom_angstrom": 2.4, "bonds": "Hf at 2.05, Hf at 2.06 Å"}, {"atom": "Cl109", "spin": 0.18}], "other_minima": [{"uncorrected_energy_over_this_in_hse06_ev": 0.86, "unpaired_electrons": 1}], "unpaired_electrons_tried_in_either_method": [1], "starts": {"HSE06": 2, "r²SCAN": 32}, "largest_force_ev_per_angstrom": 0.033, "relaxed_positions_of_atoms_that_moved_over_0.15_angstrom": {"Hf1": [1.97, 1.24, 8.74], "Hf3": [9.83, 8.15, 4.78], "Hf9": [10.79, 9.69, 1.84], "Hf10": [5.89, 0.66, 1.79], "Hf12": [10.12, 2.06, 3.2], "Hf13": [9.46, 9.18, 8.41], "Hf17": [1.41, -0.21, 5.1], "O20": [7.36, -0.09, 6.08], "O21": [2.04, 9.56, 5.47], "O22": [1.65, 10.54, 2.46], "O24": [9.35, 8.16, 2.5], "O28": [2.52, 1.67, 1.77], "O29": [9.34, 2.24, 8.06], "O31": [7.55, 4.12, 3.78], "O34": [1.16, 0.57, 6.97], "O45": [0.34, 2.1, 9.4], "O47": [9.94, 2.92, 1.3], "O51": [2.03, 0.99, -0.79], "O54": [10.92, 0.45, 2.57], "O56": [7.65, 0.29, 0.99], "O57": [3.42, 7.76, 7.03], "O58": [9.48, 9.86, 0.39], "O59": [0.25, 6.86, 3.9], "O60": [8.5, 6.98, 0.07], "O62": [2.92, 0.95, 4.36], "O65": [10.44, 8.04, 9.73], "O67": [2.72, 6.4, 10.69], "O68": [2.41, 9.1, 11.35], "O69": [0.87, 8.61, 1.07], "O70": [9.0, 3.52, 5.85], "O71": [3.95, 10.9, 1.78], "O74": [6.28, 0.26, 3.69], "O76": [10.85, 9.69, 3.92], "O78": [9.2, 1.41, 10.56], "O80": [2.37, 5.3, 8.01], "O81": [9.3, 6.18, 4.71], "O82": [10.85, 4.03, 3.5], "O84": [6.87, 9.11, -0.24], "O85": [8.03, 8.76, 5.05], "O87": [-0.74, 8.9, 6.81], "Si93": [10.29, 5.5, 3.66], "Si103": [10.07, 1.33, 9.18], "Si106": [2.87, 0.54, 2.83], "Cl109": [0.39, 2.15, 5.36]}}, {"charge": "−1", "unpaired_electrons": 0, "lowest_of_the_charges_tried_at_fermi_levels": "above 1.78 eV", "formation_energy_in_hse06_ev": 2.78, "formation_energy_in_r2scan_ev": 1.64, "correction_included_in_hse06_ev": -0.01, "bonds_of_the_added_Cl": "Hf at 2.50, Hf at 2.52 Å", "unpaired_electrons_tried_in_either_method": [0], "starts": {"HSE06": 1, "r²SCAN": 18}, "largest_force_ev_per_angstrom": 0.033, "relaxed_positions_of_atoms_that_moved_over_0.15_angstrom": {"Hf1": [2.1, 1.22, 8.55], "Hf3": [9.84, 8.11, 4.77], "Hf9": [10.8, 9.66, 1.86], "Hf12": [10.0, 2.0, 3.19], "Hf13": [9.45, 9.15, 8.4], "Hf17": [1.39, -0.1, 5.14], "O20": [7.39, -0.09, 5.97], "O21": [1.91, 9.51, 5.4], "O22": [1.62, 10.52, 2.44], "O24": [9.36, 8.08, 2.49], "O28": [2.39, 1.7, 1.68], "O29": [9.31, 2.3, 8.15], "O31": [7.47, 4.16, 3.83], "O32": [6.73, 4.75, 6.42], "O33": [3.24, 2.83, 8.21], "O34": [1.85, 0.88, 6.72], "O37": [10.12, -0.27, 8.74], "O39": [8.28, 1.36, 3.76], "O42": [4.0, 0.55, 9.32], "O45": [0.42, 1.99, 9.23], "O47": [9.99, 2.93, 1.28], "O51": [2.02, 0.92, -0.81], "O54": [10.87, 0.43, 2.57], "O57": [3.44, 7.79, 7.03], "O58": [9.48, 9.83, 0.4], "O59": [0.23, 6.76, 3.91], "O60": [8.52, 6.92, 0.08], "O62": [2.75, 1.11, 4.23], "O65": [10.43, 7.99, 9.73], "O67": [2.74, 6.37, 10.7], "O69": [0.88, 8.58, 1.06], "O70": [8.92, 3.5, 5.9], "O71": [3.87, 10.96, 1.71], "O76": [10.83, 9.62, 3.9], "O77": [1.54, 5.53, 2.08], "O81": [9.27, 6.14, 4.71], "O82": [10.75, 3.89, 3.69], "O85": [8.04, 8.73, 5.06], "O87": [-0.76, 8.87, 6.82], "O89": [2.58, 7.81, 3.05], "O90": [1.19, 3.4, 0.13], "Si92": [2.24, 2.2, 0.15], "Si93": [10.27, 5.4, 3.71], "Si103": [10.13, 1.3, 9.13], "Si104": [1.76, 6.48, 3.35], "Cl109": [-0.6, 1.37, 5.63]}}]}